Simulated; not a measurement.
{"material": "amorphous In₀.₆Zn₀.₄O₁.₃ on GaN", "family": "amorphous insulators on GaN and silicon carbide", "design": {"channel": "GaN", "host": "In", "guest": "Zn", "share": 0.4, "nitrogen": 0}, "what": "one periodic stack of amorphous In₀.₆Zn₀.₄O₁.₃ and GaN(0001), with two interfaces", "formula": "Ga120In34Zn23H18N120O83", "method": "Quenched from the melt with the learned potential PET-MAD, and partly relaxed in r²SCAN with the channel's inner planes held. The barriers use this stack's line-up, HSE06 edges for the channel, and dielectric-dependent PBE0 edges for the vibrating glass. The channel is two mirrored halves, whose backs are capped with hydrogen and face each other across a gap.", "check_against_measurements": {"summary": "Barriers for holes were compared with 18 photoemission values from three groups, mostly of simple oxides on GaN. A change of insulator within one group's values was 0.63 eV off, against 1.03 eV for predicting no change, but among the metal oxides alone it was hardly better than predicting no change. Barriers for electrons failed the same check (1.6 eV off, no better than no change), and oxynitrides, the interface's own dipole and the other properties are unchecked.", "properties": {"barrier for holes": {"bar": "missed, with an error in a change of 0.63 eV, where 0.5 was allowed and predicting no change gives 1.03", "least_change_taken_as_resolved": "0.65 eV"}}, "failed": {"barrier for electrons": "an error in a change of 1.63 eV, against a bar of 0.50 and 1.60 for predicting no change"}}, "known_limit": "Against 12 measured cases on GaN and SiC, ten of this method's conduction edges were within about 0.8 eV, as often high as low. MgO's was about 3 eV too low, and that of an oxide of Al and Ti 1.5 eV too high. So a change in the barrier for electrons between insulators was no better than predicting none.", "caveats": ["By our own rule, a cell is partly crystallised if its cations' strongest Bragg peak is over half a perfect crystal's. Glassy ones have 0.15 to 0.4 of it, and some lie between.", "The hybrid's gaps of these glasses can miss those of real films by about 2 eV either way. Silica's is 9.9 eV against a measured 8.9 (Afanas'ev and Stesmans, 2000), and MgO's barriers on GaN are 2.3 eV for holes and 0.1 for electrons, against a measured 1.2 and 2.8 (Supardan and colleagues, 2019)."], "quench_ps": 13.8, "partly_crystallised": false, "strongest_bragg_peak_of_the_cations": 0.354, "barriers_ev": {"electrons": -1.173, "holes": 0.345}, "r2scan_gap_at_one_k_point_ev": 1.811, "largest_force_left_ev_angstrom": 0.057, "structure_from_learned_potential": {"lattice_angstrom": [[9.567, 5.524, 0.0], [-9.567, 5.524, 0.0], [0.0, 0.0, 49.158]], "sites_fractional": [["Ga", 0.0032, 0.5041, 0.5708], ["Ga", 0.1682, 0.8348, 0.5709], ["Ga", 0.9998, 0.0005, 0.5716], ["Ga", 0.1683, 0.3346, 0.5695], ["Ga", 0.3344, 0.6688, 0.571], ["Ga", 0.3345, 0.1682, 0.5702], ["Ga", 0.5023, 0.5031, 0.5717], ["Ga", 0.6678, 0.8351, 0.5703], ["Ga", 0.503, 0.0045, 0.5687], ["Ga", 0.6695, 0.3376, 0.5712], ["Ga", 0.834, 0.6689, 0.5712], ["Ga", 0.8379, 0.1717, 0.5705], ["N", 0.1691, 0.6696, 0.5576], ["N", 0.3336, 0.0016, 0.5573], ["N", 0.1666, 0.1659, 0.5576], ["N", 0.3367, 0.5032, 0.5579], ["N", 0.5007, 0.8348, 0.5575], ["N", 0.5017, 0.3363, 0.5581], ["N", 0.6675, 0.6679, 0.5578], ["N", 0.8348, 0.0024, 0.5578], ["N", 0.6709, 0.1721, 0.5574], ["N", 0.8358, 0.5032, 0.558], ["N", 0.0012, 0.8349, 0.5581], ["N", 0.0028, 0.3378, 0.5573], ["Ga", 0.167, 0.667, 0.5181], ["Ga", 0.3328, 0.9999, 0.5178], ["Ga", 0.1663, 0.1661, 0.518], ["Ga", 0.3343, 0.5007, 0.5182], ["Ga", 0.4999, 0.833, 0.5179], ["Ga", 0.5004, 0.334, 0.5183], ["Ga", 0.6667, 0.6665, 0.5182], ["Ga", 0.8338, 0.0004, 0.5181], ["Ga", 0.6677, 0.168, 0.5179], ["Ga", 0.8337, 0.5005, 0.5183], ["Ga", 0.0001, 0.8335, 0.5183], ["Ga", 0.0002, 0.334, 0.5179], ["N", 0.0, 0.5, 0.5049], ["N", 0.1667, 0.8333, 0.5049], ["N", 0.0, 0.0, 0.5049], ["N", 0.1667, 0.3333, 0.5049], ["N", 0.3333, 0.6667, 0.5049], ["N", 0.3333, 0.1667, 0.5049], ["N", 0.5, 0.5, 0.5049], ["N", 0.6667, 0.8333, 0.5049], ["N", 0.5, 0.0, 0.5049], ["N", 0.6667, 0.3333, 0.5049], ["N", 0.8333, 0.6667, 0.5049], ["N", 0.8333, 0.1667, 0.5049], ["Ga", 0.0, 0.5, 0.4651], ["Ga", 0.1667, 0.8333, 0.4651], ["Ga", 0.0, 0.0, 0.4651], ["Ga", 0.1667, 0.3333, 0.4651], ["Ga", 0.3333, 0.6667, 0.4651], ["Ga", 0.3333, 0.1667, 0.4651], ["Ga", 0.5, 0.5, 0.4651], ["Ga", 0.6667, 0.8333, 0.4651], ["Ga", 0.5, 0.0, 0.4651], ["Ga", 0.6667, 0.3333, 0.4651], ["Ga", 0.8333, 0.6667, 0.4651], ["Ga", 0.8333, 0.1667, 0.4651], ["N", 0.1667, 0.6667, 0.4521], ["N", 0.3333, 1.0, 0.4521], ["N", 0.1667, 0.1667, 0.4521], ["N", 0.3333, 0.5, 0.4521], ["N", 0.5, 0.8333, 0.4521], ["N", 0.5, 0.3333, 0.4521], ["N", 0.6667, 0.6667, 0.4521], ["N", 0.8333, 1.0, 0.4521], ["N", 0.6667, 0.1667, 0.4521], ["N", 0.8333, 0.5, 0.4521], ["N", 0.0, 0.8333, 0.4521], ["N", 1.0, 0.3333, 0.4521], ["Ga", 0.1667, 0.6667, 0.4123], ["Ga", 0.3333, 1.0, 0.4123], ["Ga", 0.1667, 0.1667, 0.4123], ["Ga", 0.3333, 0.5, 0.4123], ["Ga", 0.5, 0.8333, 0.4123], ["Ga", 0.5, 0.3333, 0.4123], ["Ga", 0.6667, 0.6667, 0.4123], ["Ga", 0.8333, 1.0, 0.4123], ["Ga", 0.6667, 0.1667, 0.4123], ["Ga", 0.8333, 0.5, 0.4123], ["Ga", 0.0, 0.8333, 0.4123], ["Ga", 1.0, 0.3333, 0.4123], ["N", 0.0, 0.5, 0.3992], ["N", 0.1667, 0.8333, 0.3992], ["N", 0.0, 0.0, 0.3992], ["N", 0.1667, 0.3333, 0.3992], ["N", 0.3333, 0.6667, 0.3992], ["N", 0.3333, 0.1667, 0.3992], ["N", 0.5, 0.5, 0.3992], ["N", 0.6667, 0.8333, 0.3992], ["N", 0.5, 0.0, 0.3992], ["N", 0.6667, 0.3333, 0.3992], ["N", 0.8333, 0.6667, 0.3992], ["N", 0.8333, 0.1667, 0.3992], ["Ga", 0.0, 0.5, 0.3594], ["Ga", 0.1667, 0.8333, 0.3594], ["Ga", 0.0, 0.0, 0.3594], ["Ga", 0.1667, 0.3333, 0.3594], ["Ga", 0.3333, 0.6667, 0.3594], ["Ga", 0.3333, 0.1667, 0.3594], ["Ga", 0.5, 0.5, 0.3594], ["Ga", 0.6667, 0.8333, 0.3594], ["Ga", 0.5, 0.0, 0.3594], ["Ga", 0.6667, 0.3333, 0.3594], ["Ga", 0.8333, 0.6667, 0.3594], ["Ga", 0.8333, 0.1667, 0.3594], ["N", 0.1667, 0.6667, 0.3464], ["N", 0.3333, 1.0, 0.3464], ["N", 0.1667, 0.1667, 0.3464], ["N", 0.3333, 0.5, 0.3464], ["N", 0.5, 0.8333, 0.3464], ["N", 0.5, 0.3333, 0.3464], ["N", 0.6667, 0.6667, 0.3464], ["N", 0.8333, 1.0, 0.3464], ["N", 0.6667, 0.1667, 0.3464], ["N", 0.8333, 0.5, 0.3464], ["N", 0.0, 0.8333, 0.3464], ["N", 1.0, 0.3333, 0.3464], ["H", 0.3333, 1.0, 0.3257], ["H", 0.1667, 0.1667, 0.3257], ["H", 0.3333, 0.5, 0.3257], ["H", 0.5, 0.8333, 0.3257], ["H", 0.6667, 0.6667, 0.3257], ["H", 0.6667, 0.1667, 0.3257], ["H", 0.8333, 0.5, 0.3257], ["H", 0.0, 0.8333, 0.3257], ["H", 1.0, 0.3333, 0.3257], ["Ga", 0.995, 0.4972, 0.9997], ["Ga", 0.1676, 0.8319, 0.0073], ["Ga", 0.0021, 1.0, 1.0], ["Ga", 0.1663, 0.3306, 0.0012], ["Ga", 0.3371, 0.6684, 0.9993], ["Ga", 0.3333, 0.1679, 0.9997], ["Ga", 0.4991, 0.5006, 0.9992], ["Ga", 0.6663, 0.8332, 0.9988], ["Ga", 0.5054, 0.0009, 0.9985], ["Ga", 0.6672, 0.3321, 0.9997], ["Ga", 0.8312, 0.6642, 0.9995], ["Ga", 0.8332, 0.1671, 0.9986], ["N", 0.167, 0.6642, 0.013], ["N", 0.3356, 0.0004, 0.0126], ["N", 0.167, 0.1643, 0.0137], ["N", 0.3334, 0.5002, 0.013], ["N", 0.5012, 0.8336, 0.0128], ["N", 0.4995, 0.3339, 0.0127], ["N", 0.6655, 0.6669, 0.0127], ["N", 0.834, 0.9991, 0.0122], ["N", 0.6682, 0.1668, 0.0133], ["N", 0.8323, 0.5004, 0.0134], ["N", 0.9993, 0.8311, 0.0133], ["N", 0.9996, 0.3327, 0.0131], ["Ga", 0.1668, 0.6639, 0.0533], ["Ga", 0.3362, 0.0024, 0.0532], ["Ga", 0.1668, 0.1664, 0.0529], ["Ga", 0.3339, 0.5001, 0.0526], ["Ga", 0.5006, 0.8336, 0.0523], ["Ga", 0.5005, 0.3341, 0.0523], ["Ga", 0.666, 0.6668, 0.0523], ["Ga", 0.8329, 0.0001, 0.0521], ["Ga", 0.6675, 0.1671, 0.0524], ["Ga", 0.833, 0.4999, 0.0526], ["Ga", 0.9979, 0.8329, 0.0535], ["Ga", 0.9994, 0.3326, 0.0525], ["N", 0.0, 0.5, 0.0659], ["N", 0.1667, 0.8333, 0.0659], ["N", 0.0, 0.0, 0.0659], ["N", 0.1667, 0.3333, 0.0659], ["N", 0.3333, 0.6667, 0.0659], ["N", 0.3333, 0.1667, 0.0659], ["N", 0.5, 0.5, 0.0659], ["N", 0.6667, 0.8333, 0.0659], ["N", 0.5, 0.0, 0.0659], ["N", 0.6667, 0.3333, 0.0659], ["N", 0.8333, 0.6667, 0.0659], ["N", 0.8333, 0.1667, 0.0659], ["Ga", 0.0, 0.5, 0.1057], ["Ga", 0.1667, 0.8333, 0.1057], ["Ga", 0.0, 0.0, 0.1057], ["Ga", 0.1667, 0.3333, 0.1057], ["Ga", 0.3333, 0.6667, 0.1057], ["Ga", 0.3333, 0.1667, 0.1057], ["Ga", 0.5, 0.5, 0.1057], ["Ga", 0.6667, 0.8333, 0.1057], ["Ga", 0.5, 0.0, 0.1057], ["Ga", 0.6667, 0.3333, 0.1057], ["Ga", 0.8333, 0.6667, 0.1057], ["Ga", 0.8333, 0.1667, 0.1057], ["N", 0.1667, 0.6667, 0.1187], ["N", 0.3333, 1.0, 0.1187], ["N", 0.1667, 0.1667, 0.1187], ["N", 0.3333, 0.5, 0.1187], ["N", 0.5, 0.8333, 0.1187], ["N", 0.5, 0.3333, 0.1187], ["N", 0.6667, 0.6667, 0.1187], ["N", 0.8333, 1.0, 0.1187], ["N", 0.6667, 0.1667, 0.1187], ["N", 0.8333, 0.5, 0.1187], ["N", 0.0, 0.8333, 0.1187], ["N", 1.0, 0.3333, 0.1187], ["Ga", 0.1667, 0.6667, 0.1585], ["Ga", 0.3333, 1.0, 0.1585], ["Ga", 0.1667, 0.1667, 0.1585], ["Ga", 0.3333, 0.5, 0.1585], ["Ga", 0.5, 0.8333, 0.1585], ["Ga", 0.5, 0.3333, 0.1585], ["Ga", 0.6667, 0.6667, 0.1585], ["Ga", 0.8333, 1.0, 0.1585], ["Ga", 0.6667, 0.1667, 0.1585], ["Ga", 0.8333, 0.5, 0.1585], ["Ga", 0.0, 0.8333, 0.1585], ["Ga", 1.0, 0.3333, 0.1585], ["N", 0.0, 0.5, 0.1715], ["N", 0.1667, 0.8333, 0.1715], ["N", 0.0, 0.0, 0.1715], ["N", 0.1667, 0.3333, 0.1715], ["N", 0.3333, 0.6667, 0.1715], ["N", 0.3333, 0.1667, 0.1715], ["N", 0.5, 0.5, 0.1715], ["N", 0.6667, 0.8333, 0.1715], ["N", 0.5, 0.0, 0.1715], ["N", 0.6667, 0.3333, 0.1715], ["N", 0.8333, 0.6667, 0.1715], ["N", 0.8333, 0.1667, 0.1715], ["Ga", 0.0, 0.5, 0.2113], ["Ga", 0.1667, 0.8333, 0.2113], ["Ga", 0.0, 0.0, 0.2113], ["Ga", 0.1667, 0.3333, 0.2113], ["Ga", 0.3333, 0.6667, 0.2113], ["Ga", 0.3333, 0.1667, 0.2113], ["Ga", 0.5, 0.5, 0.2113], ["Ga", 0.6667, 0.8333, 0.2113], ["Ga", 0.5, 0.0, 0.2113], ["Ga", 0.6667, 0.3333, 0.2113], ["Ga", 0.8333, 0.6667, 0.2113], ["Ga", 0.8333, 0.1667, 0.2113], ["N", 0.1667, 0.6667, 0.2244], ["N", 0.3333, 1.0, 0.2244], ["N", 0.1667, 0.1667, 0.2244], ["N", 0.3333, 0.5, 0.2244], ["N", 0.5, 0.8333, 0.2244], ["N", 0.5, 0.3333, 0.2244], ["N", 0.6667, 0.6667, 0.2244], ["N", 0.8333, 1.0, 0.2244], ["N", 0.6667, 0.1667, 0.2244], ["N", 0.8333, 0.5, 0.2244], ["N", 0.0, 0.8333, 0.2244], ["N", 1.0, 0.3333, 0.2244], ["H", 0.3333, 1.0, 0.2451], ["H", 0.1667, 0.1667, 0.2451], ["H", 0.3333, 0.5, 0.2451], ["H", 0.5, 0.8333, 0.2451], ["H", 0.6667, 0.6667, 0.2451], ["H", 0.6667, 0.1667, 0.2451], ["H", 0.8333, 0.5, 0.2451], ["H", 0.0, 0.8333, 0.2451], ["H", 1.0, 0.3333, 0.2451], ["O", 0.3315, 0.1644, 0.9622], ["In", 0.4494, 0.9483, 0.6861], ["Zn", 0.6694, 0.1716, 0.7283], ["Zn", 0.9953, 0.6692, 0.628], ["O", 0.6856, 0.8976, 0.7807], ["O", 0.6667, 0.8343, 0.6079], ["In", 0.0672, 0.9165, 0.763], ["In", 0.6742, 0.0071, 0.6285], ["O", 0.1893, 0.3446, 0.8069], ["O", 0.0259, 0.4171, 0.8535], ["O", 0.5876, 0.4953, 0.8585], ["O", 0.3182, 0.5006, 0.6531], ["O", 0.1636, 0.7881, 0.7654], ["O", 0.6742, 0.3467, 0.609], ["O", 0.5134, 0.8404, 0.9108], ["Zn", 0.9975, 0.1765, 0.9403], ["In", 0.6805, 0.5207, 0.6368], ["O", 0.6747, 0.6769, 0.9117], ["O", 0.6688, 0.3349, 0.9628], ["In", 0.8344, 0.8361, 0.9387], ["O", 0.2936, 0.2973, 0.7064], ["In", 0.1502, 0.3915, 0.8836], ["Zn", 0.8403, 0.838, 0.6307], ["O", 0.2478, 0.7978, 0.6961], ["In", 0.1723, 0.9994, 0.9362], ["O", 0.0129, 0.824, 0.6533], ["O", 0.4583, 0.9823, 0.8148], ["O", 0.8256, 0.0119, 0.6566], ["O", 0.8371, 0.1697, 0.9612], ["O", 0.0637, 0.7338, 0.8165], ["O", 0.6055, 0.8329, 0.8476], ["O", 0.3395, 0.0079, 0.9176], ["O", 0.6085, 0.6635, 0.7451], ["O", 0.4633, 0.5777, 0.8026], ["O", 0.089, 0.2062, 0.8613], ["In", 0.2671, 0.5399, 0.7856], ["O", 0.1628, 0.1712, 0.6533], ["In", 0.1703, 0.0028, 0.6337], ["Zn", 0.8407, 0.4825, 0.6918], ["Zn", 0.8592, 0.0637, 0.7698], ["O", 0.5047, 0.5073, 0.6101], ["In", 0.1857, 0.3892, 0.6856], ["Zn", 0.8378, 0.3412, 0.9384], ["In", 0.5141, 0.1776, 0.632], ["O", 0.8967, 0.8768, 0.86], ["Zn", 0.9199, 0.6649, 0.8985], ["O", 0.4906, 0.8514, 0.6515], ["O", 0.0445, 0.4712, 0.7714], ["Zn", 0.5415, 0.7916, 0.7393], ["In", 0.6431, 0.318, 0.889], ["O", 0.9915, 0.4977, 0.9627], ["Zn", 0.3448, 0.8499, 0.6257], ["O", 0.508, 0.0128, 0.606], ["O", 0.8232, 0.6709, 0.9625], ["O", 0.6073, 0.9161, 0.7078], ["In", 0.1951, 0.6821, 0.7314], ["O", 0.0005, 0.8481, 0.9126], ["Zn", 0.9773, 0.349, 0.7336], ["In", 0.3312, 0.3275, 0.9363], ["In", 0.3946, 0.7138, 0.8516], ["In", 0.6942, 0.7135, 0.865], ["O", 0.0352, 0.0913, 0.7586], ["O", 0.5066, 0.1339, 0.7095], ["O", 0.1669, 0.3226, 0.9638], ["In", 0.9974, 0.0365, 0.8864], ["O", 0.3384, 0.1696, 0.6081], ["Zn", 0.0186, 0.2697, 0.8309], ["Zn", 0.9656, 0.8352, 0.8272], ["In", 0.7402, 0.4858, 0.8339], ["O", 0.3784, 0.2424, 0.8173], ["In", 0.8492, 0.1918, 0.6779], ["In", 0.6467, 0.9779, 0.816], ["Zn", 0.1873, 0.1729, 0.8025], ["O", 0.8471, 0.1541, 0.8098], ["O", 0.1697, 0.333, 0.6067], ["O", 0.0107, 0.9893, 0.9628], ["In", 0.1587, 0.4947, 0.945], ["O", 0.7638, 0.6864, 0.8208], ["Zn", 0.8488, 0.3521, 0.629], ["O", 0.8503, 0.0119, 0.9171], ["In", 0.0846, 0.6203, 0.8476], ["In", 0.4962, 0.6762, 0.6348], ["In", 0.4931, 0.6732, 0.9339], ["Zn", 0.0096, 0.1712, 0.6296], ["In", 0.9707, 0.6133, 0.7809], ["O", 0.8717, 0.7244, 0.7663], ["O", 0.6701, 0.1872, 0.9162], ["O", 0.8074, 0.4805, 0.9129], ["O", 0.019, 0.3416, 0.6534], ["Zn", 0.1621, 0.4889, 0.6257], ["O", 0.3511, 0.0061, 0.6529], ["Zn", 0.2717, 0.8355, 0.8002], ["O", 0.3371, 0.5126, 0.8618], ["O", 0.0019, 0.2142, 0.7056], ["O", 0.4962, 0.5046, 0.9609], ["O", 0.8521, 0.5091, 0.6529], ["Zn", 0.8545, 0.3079, 0.7885], ["O", 0.8471, 0.1802, 0.6081], ["O", 0.669, 0.4739, 0.7064], ["In", 0.6663, 0.0119, 0.9346], ["O", 0.6408, 0.2724, 0.8487], ["O", 0.2646, 0.6701, 0.8178], ["Zn", 0.7347, 0.8637, 0.6854], ["O", 0.0116, 0.5134, 0.6087], ["O", 0.5048, 0.3285, 0.9175], ["O", 0.6783, 0.7018, 0.6554], ["O", 0.683, 0.1739, 0.6528], ["O", 0.148, 0.4897, 0.7167], ["O", 0.172, 0.8332, 0.6089], ["O", 0.1022, 0.9811, 0.8035], ["O", 0.1513, 0.1605, 0.9168], ["O", 0.1641, 0.975, 0.724], ["Zn", 0.3575, 0.8637, 0.9039], ["O", 0.8824, 0.8565, 0.7057], ["Zn", 0.5013, 0.1584, 0.9413], ["In", 0.4785, 0.3032, 0.6985], ["O", 0.3597, 0.7017, 0.7562], ["O", 0.3288, 0.6693, 0.6091], ["In", 0.0652, 0.8222, 0.6935], ["O", 0.5149, 0.011, 0.9621], ["O", 0.996, 0.9971, 0.6094], ["O", 0.8992, 0.6069, 0.8619], ["O", 0.6621, 0.8339, 0.9607], ["O", 0.3329, 0.6665, 0.962], ["O", 0.2509, 0.7354, 0.8754], ["In", 0.7758, 0.6639, 0.7264], ["In", 0.4019, 0.4245, 0.8329], ["In", 0.1009, 0.1142, 0.7171], ["O", 0.8051, 0.1963, 0.7548], ["O", 0.9642, 0.6384, 0.7171], ["O", 0.3106, 0.4918, 0.9176], ["In", 0.3307, 0.3347, 0.632], ["O", 0.5027, 0.3392, 0.6552], ["O", 0.7951, 0.4379, 0.797], ["Zn", 0.4783, 0.1547, 0.8267], ["In", 0.6695, 0.5004, 0.9401], ["In", 0.6642, 0.6955, 0.7859], ["O", 0.0153, 0.3476, 0.9174], ["O", 0.8337, 0.6734, 0.6088], ["O", 0.8246, 0.3153, 0.7065]]}, "structure_after_r2scan": {"lattice_angstrom": [[9.567, 5.524, 0.0], [-9.567, 5.524, 0.0], [0.0, 0.0, 49.158]], "sites_fractional": [["Ga", 0.0037, 0.5034, 0.5711], ["Ga", 0.1685, 0.8341, 0.5711], ["Ga", 0.0001, 0.9998, 0.5718], ["Ga", 0.1691, 0.3345, 0.5693], ["Ga", 0.3349, 0.6685, 0.5711], ["Ga", 0.3349, 0.1675, 0.5703], ["Ga", 0.5031, 0.5028, 0.5716], ["Ga", 0.6682, 0.8344, 0.5704], ["Ga", 0.5035, 0.0038, 0.5688], ["Ga", 0.6701, 0.3373, 0.5713], ["Ga", 0.8345, 0.6686, 0.5715], ["Ga", 0.8383, 0.1706, 0.5705], ["N", 0.1695, 0.669, 0.5577], ["N", 0.3342, 0.001, 0.5575], ["N", 0.1671, 0.1654, 0.5577], ["N", 0.3376, 0.5032, 0.5579], ["N", 0.5014, 0.8344, 0.5576], ["N", 0.5021, 0.3359, 0.5582], ["N", 0.6683, 0.6677, 0.558], ["N", 0.8353, 0.0015, 0.5579], ["N", 0.6714, 0.1717, 0.5575], ["N", 0.8364, 0.5031, 0.5582], ["N", 0.0017, 0.8344, 0.5583], ["N", 0.0032, 0.3373, 0.5574], ["Ga", 0.167, 0.667, 0.5181], ["Ga", 0.3329, 0.9999, 0.5179], ["Ga", 0.1663, 0.1659, 0.5181], ["Ga", 0.3344, 0.5009, 0.5181], ["Ga", 0.5, 0.833, 0.5179], ["Ga", 0.5005, 0.334, 0.5183], ["Ga", 0.667, 0.6666, 0.5182], ["Ga", 0.8338, 0.0002, 0.5182], ["Ga", 0.6678, 0.168, 0.5179], ["Ga", 0.8339, 0.5006, 0.5184], ["Ga", 0.0001, 0.8335, 0.5184], ["Ga", 0.0002, 0.3341, 0.5179], ["N", 0.0, 0.5, 0.5049], ["N", 0.1667, 0.8333, 0.5049], ["N", 0.0, 0.0, 0.5049], ["N", 0.1667, 0.3333, 0.5049], ["N", 0.3333, 0.6667, 0.5049], ["N", 0.3333, 0.1667, 0.5049], ["N", 0.5, 0.5, 0.5049], ["N", 0.6667, 0.8333, 0.5049], ["N", 0.5, 0.0, 0.5049], ["N", 0.6667, 0.3333, 0.5049], ["N", 0.8333, 0.6667, 0.5049], ["N", 0.8333, 0.1667, 0.5049], ["Ga", 0.0, 0.5, 0.4651], ["Ga", 0.1667, 0.8333, 0.4651], ["Ga", 0.0, 0.0, 0.4651], ["Ga", 0.1667, 0.3333, 0.4651], ["Ga", 0.3333, 0.6667, 0.4651], ["Ga", 0.3333, 0.1667, 0.4651], ["Ga", 0.5, 0.5, 0.4651], ["Ga", 0.6667, 0.8333, 0.4651], ["Ga", 0.5, 0.0, 0.4651], ["Ga", 0.6667, 0.3333, 0.4651], ["Ga", 0.8333, 0.6667, 0.4651], ["Ga", 0.8333, 0.1667, 0.4651], ["N", 0.1667, 0.6667, 0.4521], ["N", 0.3333, 1.0, 0.4521], ["N", 0.1667, 0.1667, 0.4521], ["N", 0.3333, 0.5, 0.4521], ["N", 0.5, 0.8333, 0.4521], ["N", 0.5, 0.3333, 0.4521], ["N", 0.6667, 0.6667, 0.4521], ["N", 0.8333, 1.0, 0.4521], ["N", 0.6667, 0.1667, 0.4521], ["N", 0.8333, 0.5, 0.4521], ["N", 0.0, 0.8333, 0.4521], ["N", 1.0, 0.3333, 0.4521], ["Ga", 0.1667, 0.6667, 0.4123], ["Ga", 0.3333, 1.0, 0.4123], ["Ga", 0.1667, 0.1667, 0.4123], ["Ga", 0.3333, 0.5, 0.4123], ["Ga", 0.5, 0.8333, 0.4123], ["Ga", 0.5, 0.3333, 0.4123], ["Ga", 0.6667, 0.6667, 0.4123], ["Ga", 0.8333, 1.0, 0.4123], ["Ga", 0.6667, 0.1667, 0.4123], ["Ga", 0.8333, 0.5, 0.4123], ["Ga", 0.0, 0.8333, 0.4123], ["Ga", 1.0, 0.3333, 0.4123], ["N", 0.0, 0.5, 0.3992], ["N", 0.1667, 0.8333, 0.3992], ["N", 0.0, 0.0, 0.3992], ["N", 0.1667, 0.3333, 0.3992], ["N", 0.3333, 0.6667, 0.3992], ["N", 0.3333, 0.1667, 0.3992], ["N", 0.5, 0.5, 0.3992], ["N", 0.6667, 0.8333, 0.3992], ["N", 0.5, 0.0, 0.3992], ["N", 0.6667, 0.3333, 0.3992], ["N", 0.8333, 0.6667, 0.3992], ["N", 0.8333, 0.1667, 0.3992], ["Ga", 0.0, 0.5, 0.3594], ["Ga", 0.1667, 0.8333, 0.3594], ["Ga", 0.0, 0.0, 0.3594], ["Ga", 0.1667, 0.3333, 0.3594], ["Ga", 0.3333, 0.6667, 0.3594], ["Ga", 0.3333, 0.1667, 0.3594], ["Ga", 0.5, 0.5, 0.3594], ["Ga", 0.6667, 0.8333, 0.3594], ["Ga", 0.5, 0.0, 0.3594], ["Ga", 0.6667, 0.3333, 0.3594], ["Ga", 0.8333, 0.6667, 0.3594], ["Ga", 0.8333, 0.1667, 0.3594], ["N", 0.1667, 0.6667, 0.3464], ["N", 0.3333, 1.0, 0.3464], ["N", 0.1667, 0.1667, 0.3464], ["N", 0.3333, 0.5, 0.3464], ["N", 0.5, 0.8333, 0.3464], ["N", 0.5, 0.3333, 0.3464], ["N", 0.6667, 0.6667, 0.3464], ["N", 0.8333, 1.0, 0.3464], ["N", 0.6667, 0.1667, 0.3464], ["N", 0.8333, 0.5, 0.3464], ["N", 0.0, 0.8333, 0.3464], ["N", 1.0, 0.3333, 0.3464], ["H", 0.3333, 1.0, 0.3257], ["H", 0.1667, 0.1667, 0.3257], ["H", 0.3333, 0.5, 0.3257], ["H", 0.5, 0.8333, 0.3257], ["H", 0.6667, 0.6667, 0.3257], ["H", 0.6667, 0.1667, 0.3257], ["H", 0.8333, 0.5, 0.3257], ["H", 0.0, 0.8333, 0.3257], ["H", 1.0, 0.3333, 0.3257], ["Ga", 0.9921, 0.4958, 0.9995], ["Ga", 0.1657, 0.831, 0.0072], ["Ga", 0.9994, 0.9988, 1.0], ["Ga", 0.1636, 0.3293, 0.0011], ["Ga", 0.3338, 0.6668, 0.9992], ["Ga", 0.331, 0.1664, 0.9999], ["Ga", 0.4966, 0.4994, 0.9994], ["Ga", 0.6633, 0.8319, 0.9988], ["Ga", 0.5028, 0.9997, 0.9985], ["Ga", 0.6646, 0.3307, 0.9998], ["Ga", 0.8286, 0.6629, 0.9995], ["Ga", 0.8306, 0.1658, 0.9984], ["N", 0.1643, 0.6627, 0.0128], ["N", 0.334, 0.9997, 0.0127], ["N", 0.1646, 0.1631, 0.0136], ["N", 0.3311, 0.4991, 0.013], ["N", 0.4984, 0.8322, 0.0127], ["N", 0.4973, 0.3328, 0.0127], ["N", 0.6633, 0.666, 0.0127], ["N", 0.8315, 0.998, 0.0121], ["N", 0.6662, 0.1657, 0.0132], ["N", 0.83, 0.4993, 0.0133], ["N", 0.9971, 0.83, 0.0132], ["N", 0.997, 0.3314, 0.013], ["Ga", 0.1665, 0.6638, 0.0532], ["Ga", 0.3361, 0.0022, 0.0531], ["Ga", 0.1665, 0.1664, 0.0529], ["Ga", 0.3335, 0.4999, 0.0525], ["Ga", 0.5003, 0.8335, 0.0523], ["Ga", 0.5003, 0.334, 0.0524], ["Ga", 0.6657, 0.6667, 0.0523], ["Ga", 0.8325, 0.0001, 0.0521], ["Ga", 0.6673, 0.1669, 0.0524], ["Ga", 0.8327, 0.4997, 0.0526], ["Ga", 0.9975, 0.8328, 0.0534], ["Ga", 0.9989, 0.3324, 0.0524], ["N", 0.0, 0.5, 0.0659], ["N", 0.1667, 0.8333, 0.0659], ["N", 0.0, 0.0, 0.0659], ["N", 0.1667, 0.3333, 0.0659], ["N", 0.3333, 0.6667, 0.0659], ["N", 0.3333, 0.1667, 0.0659], ["N", 0.5, 0.5, 0.0659], ["N", 0.6667, 0.8333, 0.0659], ["N", 0.5, 0.0, 0.0659], ["N", 0.6667, 0.3333, 0.0659], ["N", 0.8333, 0.6667, 0.0659], ["N", 0.8333, 0.1667, 0.0659], ["Ga", 0.0, 0.5, 0.1057], ["Ga", 0.1667, 0.8333, 0.1057], ["Ga", 0.0, 0.0, 0.1057], ["Ga", 0.1667, 0.3333, 0.1057], ["Ga", 0.3333, 0.6667, 0.1057], ["Ga", 0.3333, 0.1667, 0.1057], ["Ga", 0.5, 0.5, 0.1057], ["Ga", 0.6667, 0.8333, 0.1057], ["Ga", 0.5, 0.0, 0.1057], ["Ga", 0.6667, 0.3333, 0.1057], ["Ga", 0.8333, 0.6667, 0.1057], ["Ga", 0.8333, 0.1667, 0.1057], ["N", 0.1667, 0.6667, 0.1187], ["N", 0.3333, 1.0, 0.1187], ["N", 0.1667, 0.1667, 0.1187], ["N", 0.3333, 0.5, 0.1187], ["N", 0.5, 0.8333, 0.1187], ["N", 0.5, 0.3333, 0.1187], ["N", 0.6667, 0.6667, 0.1187], ["N", 0.8333, 1.0, 0.1187], ["N", 0.6667, 0.1667, 0.1187], ["N", 0.8333, 0.5, 0.1187], ["N", 0.0, 0.8333, 0.1187], ["N", 1.0, 0.3333, 0.1187], ["Ga", 0.1667, 0.6667, 0.1585], ["Ga", 0.3333, 1.0, 0.1585], ["Ga", 0.1667, 0.1667, 0.1585], ["Ga", 0.3333, 0.5, 0.1585], ["Ga", 0.5, 0.8333, 0.1585], ["Ga", 0.5, 0.3333, 0.1585], ["Ga", 0.6667, 0.6667, 0.1585], ["Ga", 0.8333, 1.0, 0.1585], ["Ga", 0.6667, 0.1667, 0.1585], ["Ga", 0.8333, 0.5, 0.1585], ["Ga", 0.0, 0.8333, 0.1585], ["Ga", 1.0, 0.3333, 0.1585], ["N", 0.0, 0.5, 0.1715], ["N", 0.1667, 0.8333, 0.1715], ["N", 0.0, 0.0, 0.1715], ["N", 0.1667, 0.3333, 0.1715], ["N", 0.3333, 0.6667, 0.1715], ["N", 0.3333, 0.1667, 0.1715], ["N", 0.5, 0.5, 0.1715], ["N", 0.6667, 0.8333, 0.1715], ["N", 0.5, 0.0, 0.1715], ["N", 0.6667, 0.3333, 0.1715], ["N", 0.8333, 0.6667, 0.1715], ["N", 0.8333, 0.1667, 0.1715], ["Ga", 0.0, 0.5, 0.2113], ["Ga", 0.1667, 0.8333, 0.2113], ["Ga", 0.0, 0.0, 0.2113], ["Ga", 0.1667, 0.3333, 0.2113], ["Ga", 0.3333, 0.6667, 0.2113], ["Ga", 0.3333, 0.1667, 0.2113], ["Ga", 0.5, 0.5, 0.2113], ["Ga", 0.6667, 0.8333, 0.2113], ["Ga", 0.5, 0.0, 0.2113], ["Ga", 0.6667, 0.3333, 0.2113], ["Ga", 0.8333, 0.6667, 0.2113], ["Ga", 0.8333, 0.1667, 0.2113], ["N", 0.1667, 0.6667, 0.2244], ["N", 0.3333, 1.0, 0.2244], ["N", 0.1667, 0.1667, 0.2244], ["N", 0.3333, 0.5, 0.2244], ["N", 0.5, 0.8333, 0.2244], ["N", 0.5, 0.3333, 0.2244], ["N", 0.6667, 0.6667, 0.2244], ["N", 0.8333, 1.0, 0.2244], ["N", 0.6667, 0.1667, 0.2244], ["N", 0.8333, 0.5, 0.2244], ["N", 0.0, 0.8333, 0.2244], ["N", 1.0, 0.3333, 0.2244], ["H", 0.3333, 1.0, 0.2451], ["H", 0.1667, 0.1667, 0.2451], ["H", 0.3333, 0.5, 0.2451], ["H", 0.5, 0.8333, 0.2451], ["H", 0.6667, 0.6667, 0.2451], ["H", 0.6667, 0.1667, 0.2451], ["H", 0.8333, 0.5, 0.2451], ["H", 0.0, 0.8333, 0.2451], ["H", 1.0, 0.3333, 0.2451], ["O", 0.3242, 0.1593, 0.9624], ["In", 0.4414, 0.938, 0.6865], ["Zn", 0.6666, 0.1401, 0.7271], ["Zn", 0.996, 0.6685, 0.6284], ["O", 0.6771, 0.8819, 0.7811], ["O", 0.6666, 0.8327, 0.6081], ["In", 0.0586, 0.901, 0.7643], ["In", 0.6754, 0.0052, 0.6288], ["O", 0.1793, 0.3306, 0.8077], ["O", 0.0201, 0.4027, 0.8541], ["O", 0.5783, 0.4742, 0.8592], ["O", 0.3187, 0.4992, 0.6532], ["O", 0.1577, 0.7758, 0.7659], ["O", 0.6754, 0.346, 0.6091], ["O", 0.5041, 0.8331, 0.9104], ["Zn", 0.9897, 0.1709, 0.9398], ["In", 0.6821, 0.5191, 0.6373], ["O", 0.6646, 0.6679, 0.912], ["O", 0.6633, 0.3311, 0.9629], ["In", 0.8262, 0.83, 0.9387], ["O", 0.3007, 0.2958, 0.7071], ["In", 0.1435, 0.3759, 0.8841], ["Zn", 0.8414, 0.8377, 0.6319], ["O", 0.2399, 0.7899, 0.6966], ["In", 0.1638, 0.9956, 0.9365], ["O", 0.0132, 0.8237, 0.6539], ["O", 0.4499, 0.9663, 0.8154], ["O", 0.8209, 0.002, 0.6575], ["O", 0.8307, 0.1647, 0.9609], ["O", 0.0562, 0.7164, 0.8166], ["O", 0.5956, 0.8139, 0.8476], ["O", 0.3282, 0.9983, 0.9183], ["O", 0.6024, 0.6533, 0.745], ["O", 0.455, 0.5523, 0.8014], ["O", 0.0817, 0.191, 0.8613], ["In", 0.2617, 0.5269, 0.7865], ["O", 0.1659, 0.1735, 0.6531], ["In", 0.171, 0.0018, 0.6342], ["Zn", 0.8413, 0.4708, 0.6923], ["Zn", 0.8552, 0.0501, 0.7715], ["O", 0.5067, 0.5072, 0.6101], ["In", 0.1862, 0.3793, 0.6852], ["Zn", 0.8306, 0.3364, 0.9379], ["In", 0.5161, 0.1757, 0.6321], ["O", 0.8846, 0.8579, 0.8607], ["Zn", 0.9129, 0.6594, 0.8979], ["O", 0.4911, 0.8495, 0.6522], ["O", 0.041, 0.458, 0.7712], ["Zn", 0.5398, 0.7872, 0.7415], ["In", 0.632, 0.3126, 0.8886], ["O", 0.9857, 0.4937, 0.9624], ["Zn", 0.3449, 0.8485, 0.6259], ["O", 0.5091, 0.0106, 0.6062], ["O", 0.8173, 0.6663, 0.9625], ["O", 0.6065, 0.9192, 0.7101], ["In", 0.1893, 0.6698, 0.7316], ["O", 0.9931, 0.843, 0.9125], ["Zn", 0.9745, 0.3373, 0.7337], ["In", 0.3246, 0.3227, 0.9367], ["In", 0.3862, 0.7009, 0.8543], ["In", 0.6824, 0.6937, 0.8652], ["O", 0.0372, 0.0852, 0.7612], ["O", 0.504, 0.1222, 0.7096], ["O", 0.161, 0.3188, 0.9637], ["In", 0.9871, 0.0216, 0.8864], ["O", 0.3395, 0.1678, 0.6083], ["Zn", 0.008, 0.2541, 0.8314], ["Zn", 0.954, 0.8139, 0.8282], ["In", 0.7316, 0.468, 0.8337], ["O", 0.3631, 0.2219, 0.8176], ["In", 0.8527, 0.1849, 0.6779], ["In", 0.6371, 0.9611, 0.8166], ["Zn", 0.1707, 0.1555, 0.8028], ["O", 0.8372, 0.1374, 0.8103], ["O", 0.1734, 0.335, 0.6065], ["O", 0.0033, 0.9841, 0.9627], ["In", 0.1517, 0.4899, 0.9446], ["O", 0.7516, 0.6664, 0.8212], ["Zn", 0.8499, 0.3506, 0.6296], ["O", 0.8413, 0.0045, 0.9167], ["In", 0.0766, 0.6046, 0.8481], ["In", 0.4967, 0.6747, 0.635], ["In", 0.4857, 0.668, 0.9342], ["Zn", 0.014, 0.1731, 0.6287], ["In", 0.965, 0.5981, 0.7808], ["O", 0.863, 0.7084, 0.7669], ["O", 0.661, 0.1812, 0.9158], ["O", 0.7982, 0.4746, 0.9125], ["O", 0.0194, 0.3362, 0.6535], ["Zn", 0.1638, 0.4893, 0.6262], ["O", 0.3517, 0.0043, 0.6532], ["Zn", 0.2661, 0.8177, 0.8004], ["O", 0.3316, 0.4978, 0.8623], ["O", 0.0052, 0.204, 0.7057], ["O", 0.4905, 0.5004, 0.961], ["O", 0.8542, 0.508, 0.6534], ["Zn", 0.8475, 0.2917, 0.7881], ["O", 0.8488, 0.1766, 0.608], ["O", 0.6688, 0.4633, 0.7061], ["In", 0.6591, 0.0072, 0.9341], ["O", 0.6304, 0.2551, 0.8488], ["O", 0.2618, 0.6566, 0.8192], ["Zn", 0.7328, 0.8578, 0.6867], ["O", 0.0121, 0.5114, 0.609], ["O", 0.4954, 0.3211, 0.9177], ["O", 0.6759, 0.6967, 0.6558], ["O", 0.6889, 0.1753, 0.6525], ["O", 0.1439, 0.4799, 0.7158], ["O", 0.172, 0.8326, 0.6091], ["O", 0.0851, 0.9627, 0.8048], ["O", 0.1441, 0.1564, 0.9165], ["O", 0.156, 0.9649, 0.7255], ["Zn", 0.3441, 0.8524, 0.9051], ["O", 0.8728, 0.8391, 0.7065], ["Zn", 0.4934, 0.1533, 0.9412], ["In", 0.481, 0.2921, 0.6983], ["O", 0.3532, 0.69, 0.7571], ["O", 0.3306, 0.6695, 0.6092], ["In", 0.0559, 0.8146, 0.6946], ["O", 0.5096, 0.0069, 0.962], ["O", 0.9976, 0.9968, 0.6097], ["O", 0.8907, 0.5925, 0.8617], ["O", 0.6554, 0.83, 0.9606], ["O", 0.3262, 0.6615, 0.9619], ["O", 0.2377, 0.7175, 0.8772], ["In", 0.7686, 0.6486, 0.727], ["In", 0.3905, 0.4058, 0.833], ["In", 0.1156, 0.1218, 0.721], ["O", 0.8044, 0.1805, 0.7548], ["O", 0.9611, 0.6277, 0.7178], ["O", 0.3044, 0.4863, 0.9176], ["In", 0.3343, 0.3349, 0.6317], ["O", 0.5038, 0.3361, 0.6552], ["O", 0.7902, 0.4225, 0.797], ["Zn", 0.4662, 0.1379, 0.8271], ["In", 0.6624, 0.4948, 0.9401], ["In", 0.656, 0.6788, 0.786], ["O", 0.0078, 0.3411, 0.9173], ["O", 0.8346, 0.6728, 0.6092], ["O", 0.8207, 0.3005, 0.7068]]}, "definitions": "The barrier for holes is the channel's valence edge less the insulator's, and that for electrons is the insulator's conduction edge less the channel's. By our own rule, the glass's valence edge passes over one filled level for every 20 anions, which in oxides usually puts it 0.2 to 0.7 eV under the highest, and with nitrogen can put it further. Its conduction edge passes over up to as many empty levels that are spread over fewer than ten atoms.", "run_times": ["r²SCAN and HSE06 on the channel's crystal (4 atoms): 11 s on 16 vCPUs (Intel Xeon).", "melt, quench and vibrations of the glass with PET-MAD, 6 runs (122 atoms): 1,154 to 4,194 s each on 4 vCPUs (AMD EPYC, Intel Xeon).", "r²SCAN relaxation of the glass in the DFT code, 6 runs (122 atoms): 116 to 1,095 s each on 16 vCPUs (AMD EPYC, Intel Xeon).", "levels of the glass in the DFT code, once with HSE06 and twice with dielectric-dependent PBE0, 6 runs (122 atoms): 378 to 1,961 s each on 16 vCPUs (AMD EPYC, Intel Xeon).", "melt and quench of the insulator on the channel with PET-MAD, 10 runs (308 atoms): 1,093 to 2,309 s each on 16 vCPUs (AMD EPYC, Intel Xeon).", "r²SCAN relaxation of the stack in the DFT code, 10 runs (398 atoms): 388 to 979 s each on 16 vCPUs (AMD EPYC, Intel Xeon)."]}